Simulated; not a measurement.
{"formula": "C14H12BBrF4O2", "space_group": "P-1", "property": "band gap", "method": {"name": "HSE06, without phonons or spin–orbit coupling, but for the values that name the coupling", "program": "dft", "known_error": "In our tests on crystals of molecules or rare-gas atoms, HSE06's gap was 2 to 4.6 eV narrower than our G₀W₀'s and 3.8 narrower than one measured band gap, though 0.3 above one edge of absorption."}, "notes": ["HSE06's band edges were sought on its k-mesh, at points where the ground state's bands lie at or near their edges, and where its own levels pointed to a narrower gap. So a place that symmetry doesn't fix is usually taken from those bands, and is only rough.", "Coordinates of k are in the reciprocal axes of the conventional cell."], "values": {"band_gap_eV": 4.75, "gap_type": "indirect", "valence_top_at": "near k = (0.45, 0.3, −0.26)", "conduction_bottom_at": "Γ", "least_direct_gap_eV": 4.81, "least_direct_gap_at": "zone-boundary point k = (0.5, 0.5, 0.5)", "band_gap_with_spin_orbit_eV": 4.75}, "structure": {"cell": {"a": 7.96, "b": 9.83, "c": 10.016, "alpha": 88.87, "beta": 72.57, "gamma": 67.4}, "sites": [["C", "2i", 0.032, 0.3326, 0.1408], ["C", "2i", 0.053, 0.4584, 0.69], ["C", "2i", 0.0762, 0.5821, 0.7319], ["C", "2i", 0.0919, 0.5775, 0.2186], ["C", "2i", 0.1758, 0.9304, 0.7264], ["C", "2i", 0.1735, 0.3717, 0.0512], ["C", "2i", 0.183, 0.0253, 0.8242], ["C", "2i", 0.1705, 0.3733, 0.5508], ["C", "2i", 0.2043, 0.4926, 0.0908], ["C", "2i", 0.2735, 0.7801, 0.7287], ["C", "2i", 0.2798, 0.9683, 0.9206], ["C", "2i", 0.2724, 0.1504, 0.4083], ["C", "2i", 0.3755, 0.7189, 0.8203], ["C", "2i", 0.3744, 0.8162, 0.9195], ["H", "2i", 0.0082, 0.2381, 0.1108], ["H", "2i", 0.0965, 0.9732, 0.6534], ["H", "2i", 0.1179, 0.6696, 0.252], ["H", "2i", 0.1117, 0.1439, 0.8238], ["H", "2i", 0.2609, 0.3061, 0.9507], ["H", "2i", 0.21, 0.0704, 0.4053], ["H", "2i", 0.2699, 0.2151, 0.319], ["H", "2i", 0.2859, 0.0415, 0.9967], ["H", "2i", 0.3176, 0.5199, 0.0215], ["H", "2i", 0.4193, 0.095, 0.4103], ["H", "2i", 0.4478, 0.774, 0.9959], ["H", "2i", 0.4528, 0.6001, 0.8134], ["B", "2i", 0.4013, 0.7828, 0.2862], ["O", "2i", 0.1562, 0.2451, 0.5386], ["O", "2i", 0.266, 0.4207, 0.458], ["Br", "2i", 0.2652, 0.642, 0.5994], ["F", "2i", 0.2006, 0.8395, 0.341], ["F", "2i", 0.4692, 0.6421, 0.2117], ["F", "2i", 0.4585, 0.878, 0.1959], ["F", "2i", 0.4785, 0.7683, 0.3977]], "relaxed_in": "r²SCAN+rVV10", "starting_structure": "a measured one from the Crystallography Open Database"}, "ground_state": {"method": "r²SCAN+rVV10", "program": "dft", "energy_above_hull_meV_per_atom": 224, "band_gap_eV": 3.95, "magnetic_order": "none"}, "notes_on_the_results": {"notes": ["Spin–orbit coupling doesn't change the gap in r²SCAN on this structure, and so is taken not to change HSE06's.", "The remaining notes are on the crystal's structure and ground state.", "Its volume ends 6% smaller than in the measured structure from which it began. The calculation leaves out thermal and zero-point expansion."]}, "run_times": {"this_property": ["HSE06 single point with band energies (68 atoms, 12 k-points, bands at 7 k-points): 77 s on 32 vCPUs (Intel Xeon).", "r²SCAN single point, 2 runs (68 atoms): 14 s (18 k-points) and 47 s (60 k-points) on 16 vCPUs (Intel Xeon).", "r²SCAN single point with band energies, 3 runs (68 atoms, 18 k-points): from 39 s (bands at 15 k-points) to 64 s (bands at 45 k-points) on 16 vCPUs (Intel Xeon), summing to 2.8 min.", "r²SCAN+SOC single point with band energies (68 atoms, 18 k-points, with a search for the band edges over many further k-points): 67 s on 16 vCPUs (Intel Xeon).", "Together these used 2.0 vCPU-hours.", "Of these, the runs added for a study of the band edges with spin–orbit coupling (methods run: r²SCAN, r²SCAN+SOC) used 78 vCPU-minutes.", "A calculation may also rest on runs that weren't added for it."]}}